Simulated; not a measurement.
{"formula": "Rb3B6O10Br", "space_group": "R3m", "property": "electric field gradients and quadrupole couplings", "method": {"name": "r²SCAN", "program": "dft", "known_error": "In our tests on 74 crystals, 83 quadrupole couplings of various elements lay typically 10% from the measured ones, and within 25% four times in five, though small ones can be far off."}, "notes": ["The gradients are for atoms at rest. Vzz is the tensor's principal value of largest size. A coupling is the size of eQVzz/h, for the isotope's tabulated quadrupole moment Q (Stone, IAEA, INDC(NDS)-0833, 2021). A site's number counts its element's sites in the structure's order.", "The remaining notes are on the crystal's structure and ground state.", "The gap in r²SCAN is typically 20 to 30% too narrow, by our tests."], "values": {"sites": {"Rb": {"Vzz_1e21_V_per_m2": 4.06, "asymmetry": 0.37, "isotope": "87Rb", "quadrupole_coupling_size_MHz": 13.1, "highest_NQR_line_MHz": 6.69}, "B1": {"Vzz_1e21_V_per_m2": 2.53, "asymmetry": 0.05, "isotope": "11B", "quadrupole_coupling_size_MHz": 2.49, "highest_NQR_line_MHz": 1.24}, "B2": {"Vzz_1e21_V_per_m2": 0.7, "asymmetry": 0.37, "isotope": "11B", "quadrupole_coupling_size_MHz": 0.687, "highest_NQR_line_MHz": 0.351}, "O1": {"Vzz_1e21_V_per_m2": -13.7, "asymmetry": 0.0, "isotope": "17O", "quadrupole_coupling_size_MHz": 8.48, "highest_NQR_line_MHz": 2.54}, "O2": {"Vzz_1e21_V_per_m2": 11.2, "asymmetry": 0.8, "isotope": "17O", "quadrupole_coupling_size_MHz": 6.91, "highest_NQR_line_MHz": 1.89}, "O3": {"Vzz_1e21_V_per_m2": 8.7, "asymmetry": 0.08, "isotope": "17O", "quadrupole_coupling_size_MHz": 5.38, "highest_NQR_line_MHz": 1.61}, "Br": {"Vzz_1e21_V_per_m2": -1.03, "asymmetry": 0.0, "Vzz_axis": "along c", "isotope": "79Br", "quadrupole_coupling_size_MHz": 7.71, "highest_NQR_line_MHz": 3.86}}}, "structure": {"cell": {"a": 10.294, "c": 9.058}, "sites": [["Rb", "9b", 0.1522, 0.8478, 0], ["B", "9b", 0.1468, 0.8532, 0.5546], ["B", "9b", 0.2461, 0.7539, 0.3405], ["O", "3a", 0, 0, 0.6777], ["O", "9b", 0.217, 0.783, 0.4909], ["O", "18c", 0.105, 0.438, 0.2606], ["Br", "3a", 0, 0, 0.2284]], "relaxed_in": "r²SCAN", "starting_structure": "a guess, made by putting other elements into another crystal's structure, and relaxing or resizing it with learned potentials"}, "ground_state": {"method": "r²SCAN", "program": "dft", "energy_above_hull_meV_per_atom": 4, "magnetic_order": "none"}, "notes_on_the_results": {"notes": ["By Löwdin's projections, Br's p orbital along the axis of Vzz holds 1.93 electrons, and the two across it 1.92 each on average. These counts move charge from anions to cations, so they compare only between sites with like neighbours, and to about 0.03 electron. In our tests an imbalance of under 0.2 electron followed the gradient poorly."]}, "run_times": {"this_property": ["r²SCAN single point with electric field gradients (20 atoms, 175 k-points): 23 s on 4 vCPUs (Intel Xeon).", "r²SCAN single point (20 atoms, 175 k-points): 31 s on 4 vCPUs (Intel Xeon).", "Together these used 3.6 vCPU-minutes."]}}